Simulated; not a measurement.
{"property": "hyperfine couplings of a paramagnetic defect, as ESR and ENDOR would see them", "host": "monoclinic ZrO₂", "formula": "ZrO2", "defect": "Ga on a site of Zr next to Sc on a site of Zr", "symbol": "Ga_Zr–Sc_Zr", "charge": -1, "spin_S": "1/2", "method": "Every coupling is calculated by DFT, and not measured, in the plane-wave PAW program VASP 6.6.1 (a patched build), with the tensors as in Szász, Hornos, Marsman and Gali (Phys. Rev. B 88, 075202). Each is under its method's name: the screened hybrid HSE06; DD-PBE0, an unscreened hybrid with a share of 1/ε∞ = 0.206 of exact exchange (with ε∞ from r²SCAN in our DFT code); the meta-GGA r²SCAN; or the GGA PBEsol. With less exact exchange a trapped carrier tends to spread further. The cell has 144 sites, on r²SCAN's lattice from our DFT code, with the Γ point alone, a cutoff of 405 eV and the PAW files Ga_d_GW, O, Sc_sv and Zr_sv_GW. The starting structure and the spin came from an earlier search over sites, shapes and spins, in r²SCAN and HSE06 in our DFT code. HSE06 relaxed it at that spin, aiming at forces under 0.05 eV/Å. Each method was then made self-consistent at that one structure and spin, from HSE06's orbitals. The contact term includes VASP's perturbative term for the core's polarisation at O and Sc, which VASP finds with a GGA's potential in every method. It leaves out the frozen core's polarisation at Ga and Zr. The calculation is scalar-relativistic, with no spin–orbit coupling, and so has no g shift and no orbital term. It has no vibrations either. Nuclear spins, moments and abundances are from EasySpin's table, after Stone (IAEA INDC(NDS)-0658 and 0650).", "lab_check": "For nuclei other than transition-metal guests' own, the method passed its check against 73 measured couplings of 45 centres: HSE06's median error in a coupling's size was 7%, with 65 within 30%. DD-PBE0's was 7%, r²SCAN's 10% and PBEsol's 19%. HSE06's median error in 16 measured quadrupole couplings' sizes was 8%, and 58 of 71 centres had the point group of their source's model. Signs weren't checked, and many of the measured values were read from abstracts or from others' tables. Another 8 measured centres have no finished calculation.", "known_error": "In tests in HSE06 on a few centres, the largest coupling of the atom with the most spin changed by up to 7% in a cell twice as large (5 centres, in SiC, AlN, Si₃N₄ and HfO₂), by up to 3% with a higher cutoff and finer grids (9 centres), and by under 1% when relaxed further (10). In the first two of those tests, weaker couplings changed by up to 11% and 6%. All of those were at the Γ point. For five more centres in smaller cells of InGaZnO₄, In₂O₃ and ZnO, three of them at a mean-value point, the higher cutoff and finer grids changed none by over 4%. In narrower gaps the spin reaches further, and the errors are larger: for Se⁺ in Si, in PBEsol, 512 sites on a mesh changed the nearest Si's coupling by about 20%, and a weaker one by over a factor of two. Each PAW file was tested on a few small radicals or free ions, against all-electron X2C in PySCF in the same functional, with the coupling's operator by our own code. Each isotope below has VASP's error in a for the worst test with s-like spin, and for the worst with pure p or d spin, whose a comes from polarisation alone, where there was such a test. Those errors are percentages of the all-electron HSE06 value, and a positive one lies on the side away from zero. With p or d spin, much of r²SCAN's and PBEsol's difference from HSE06 in a is this error in the core's treatment, so b and the atoms' spins compare the functionals more fairly. The field gradients weren't tested in that way. Quadrupole couplings of B, Zn, Ga, Ge and In may be somewhat off. Searching 61 defects again, with three times the random moves, found a lower state at 7 of their 183 stable charges (4%).", "definitions": "Couplings are for H = S·A·I, with the state's whole spin S, and include the sign of the isotope's magnetic moment. The isotropic part a is the contact term. The axial part b is half of the dipolar principal value of largest size, so an axial tensor has a + 2b along its axis and a − b across it. At g = 2, 28.0 MHz splits a line by 1 mT. Vzz is the electric field gradient's principal value of largest size, and η is |Vxx − Vyy|/|Vzz|. In the methods other than HSE06, b and Vzz are from the principal values whose axes lie nearest to HSE06's. An atom's spin is the net spin, in electrons, of all the space that is nearer to it than to any other atom, so a vacancy's is shared among its neighbours. The parts by angular momentum are those within its PAW sphere, which misses much of a diffuse orbital and can take in some of a neighbour's. Places are in Å from the defect's middle. They and the axes are in the Cartesian frame of the primitive cell below. A small v is a vacancy.", "notes": ["In the search this charge was never the lowest, at any Fermi level in the gap, so it would be seen only out of equilibrium, as after light or irradiation.", "A small a of Zr is rough, and wasn't used in finding the point group. The couplings were calculated with VASP's fine grid doubled. "], "structure_in_HSE06": {"in_words": "One Ga lies 0.33 Å from a 7-fold site of Zr, with 6 O at 1.92 to 2.11 Å. One Sc lies on a 7-fold site of Zr, with 7 O at 2.06 to 2.29 Å. Those two atoms are 4.16 Å apart.", "atoms_as_element_x_y_z_spin": ["Ga 1.47 1.43 -0.33 -0.01", "Sc -1.47 -1.43 0.33 -0.01", "O -0.22 2.34 -0.43 0.02", "O 2.18 2.54 1.21 0.00", "O 0.72 0.56 -2.00 0.01", "O 2.58 2.79 -1.36 0.00", "O -0.19 -2.85 -0.44 0.02", "O 2.98 0.17 -0.98 0.01", "O 0.39 -0.12 0.61 0.91", "O -3.00 -2.54 1.32 0.00", "O -0.62 -2.08 2.18 0.00", "O -2.12 0.08 -1.10 0.00", "O -2.58 -2.49 -1.33 0.00", "O -2.53 0.16 1.55 0.01", "O 2.75 -0.04 1.75 0.01"]}, "spin_on_all_atoms_by_element": {"HSE06": {"Ga": -0.01, "O": 1.03, "Sc": -0.01, "Zr": -0.02}, "DD-PBE0": {"Ga": -0.01, "O": 1.03, "Sc": -0.01, "Zr": -0.02}, "r²SCAN": {"Ga": -0.01, "O": 1.04, "Sc": -0.01, "Zr": -0.02}, "PBEsol": {"Ga": -0.01, "O": 1.04, "Sc": -0.01, "Zr": -0.02}}, "isotopes": {"⁶⁹Ga": {"I": "3/2", "γ/2π_MHz/T": 10.248, "Q_barn": 0.171, "natural_abundance_percent": 60.108, "tests_on_radicals": {"with s-like spin": {"all_electron_a_in_HSE06_MHz": 1783, "VASP's_error_percent": {"HSE06": -1, "r²SCAN": -3, "PBEsol": 0}}, "with pure p spin": {"all_electron_a_in_HSE06_MHz": -310, "VASP's_error_percent": {"HSE06": 22, "r²SCAN": 31, "PBEsol": 5}}, "VASP's_error_in_b_in_HSE06_percent": -2}}, "⁴⁵Sc": {"I": "7/2", "γ/2π_MHz/T": 10.359, "Q_barn": -0.22, "natural_abundance_percent": 100.0, "tests_on_radicals": {"with pure d spin": {"all_electron_a_in_HSE06_MHz": -230, "VASP's_error_percent": {"HSE06": 3, "r²SCAN": -24, "PBEsol": 4}}, "with s-like spin": {"all_electron_a_in_HSE06_MHz": 1569, "VASP's_error_percent": {"HSE06": -4, "r²SCAN": 1, "PBEsol": -4}}, "VASP's_error_in_b_in_HSE06_percent": 13}}, "¹⁷O": {"I": "5/2", "γ/2π_MHz/T": -5.774, "Q_barn": -0.0256, "natural_abundance_percent": 0.038, "tests_on_radicals": {"with s-like spin": {"all_electron_a_in_HSE06_MHz": -275, "VASP's_error_percent": {"HSE06": 3, "r²SCAN": 15, "PBEsol": 6}}, "with pure p spin": {"all_electron_a_in_HSE06_MHz": -58.8, "VASP's_error_percent": {"HSE06": 5, "r²SCAN": 69, "PBEsol": 19}}, "VASP's_error_in_b_in_HSE06_percent": 2}}, "⁹¹Zr": {"I": "5/2", "γ/2π_MHz/T": -3.975, "Q_barn": -0.176, "natural_abundance_percent": 11.22, "tests_on_radicals": {"with pure d spin": {"all_electron_a_in_HSE06_MHz": 241, "VASP's_error_percent": {"HSE06": 16, "r²SCAN": 58}}, "with s-like spin": {"all_electron_a_in_HSE06_MHz": -255, "VASP's_error_percent": {"HSE06": -12, "r²SCAN": -9, "PBEsol": -10}}, "VASP's_error_in_b_in_HSE06_percent": 0}}}, "about_the_shells": "No symmetry was imposed on the runs. The approximate point group has those of the crystal's operations that keep the nearby atoms within 0.07 Å (0.2 Å in a flexible network, if its bonds match), and the main spins and their couplings within 15%, in HSE06 or on a mesh if one was run. Spins and tensors are averaged over it, since the supercell and its k-point often have less symmetry than the defect. Where they split like nuclei by more than that, the group found is too low. A shell is the nuclei of one element that lie about as far from the defect's middle and whose principal values match within about 5% of the largest, by symmetry or by chance. Its values are their mean, and its place, neighbours and axis are those of one of them. Only the defect's own atoms, those with the most spin and the most strongly coupled are given, and none that lies nearly as close to the defect's image in the next cell. The values are for one frozen structure, whose spin can be gathered on fewer atoms than ESR finds. A real centre that hops or tunnels between like distortions shows their average, and one on another of the host's sites may differ.", "approximate_point_group": "C1", "shells": [{"nucleus": "⁶⁹Ga", "count": 1, "role": "the defect's own", "place_Å": "1.47 1.43 -0.33", "from_the_nearest_atom_with_the_most_spin_Å": 2.11, "neighbours": "6 O at 1.92 to 2.11 Å", "spin_on_each_atom": {"HSE06": -0.007, "DD-PBE0": -0.007, "r²SCAN": -0.008, "PBEsol": -0.007}, "spin_in_its_sphere_in_HSE06": {"s": -0.003, "p": -0.006, "d": -0.001}, "isotropic_a_MHz": {"HSE06": -53.2, "DD-PBE0": -53.2, "r²SCAN": -55.2, "PBEsol": -61.0}, "axial_b_MHz": {"HSE06": -0.92, "DD-PBE0": -0.89, "r²SCAN": -1.15, "PBEsol": -0.94}, "principal_values_in_HSE06_MHz": [-55.0, -52.5, -52.0], "axis_of_b_in_HSE06": "0.19 0.77 -0.61", "quadrupole_coupling_eQVzz/h_MHz": {"HSE06": 20.6, "DD-PBE0": 20.3, "r²SCAN": 19.0, "PBEsol": 16.7}, "η_in_HSE06": 0.41}, {"nucleus": "⁴⁵Sc", "count": 1, "role": "the defect's own", "place_Å": "-1.47 -1.43 0.33", "from_the_nearest_atom_with_the_most_spin_Å": 2.29, "neighbours": "7 O at 2.06 to 2.29 Å", "spin_on_each_atom": {"HSE06": -0.008, "DD-PBE0": -0.008, "r²SCAN": -0.01, "PBEsol": -0.009}, "spin_in_its_sphere_in_HSE06": {"s": -0.001, "p": -0.002, "d": -0.007}, "isotropic_a_MHz": {"HSE06": -10.8, "DD-PBE0": -10.4, "r²SCAN": -13.0, "PBEsol": -8.54}, "core's_part_of_a_in_HSE06_MHz": 1.08, "axial_b_MHz": {"HSE06": 0.35, "DD-PBE0": 0.36, "r²SCAN": 0.31, "PBEsol": 0.31}, "principal_values_in_HSE06_MHz": [-11.2, -11.0, -10.1], "axis_of_b_in_HSE06": "0.72 0.39 0.57", "quadrupole_coupling_eQVzz/h_MHz": {"HSE06": -13.2, "DD-PBE0": -13.0, "r²SCAN": -12.5, "PBEsol": -10.2}, "η_in_HSE06": 0.94}, {"nucleus": "¹⁷O", "count": 1, "role": "the one with the most spin in HSE06", "place_Å": "0.39 -0.12 0.61", "neighbours": "1 Ga at 2.11 Å, 1 Zr at 2.28 Å and 1 Sc at 2.29 Å", "spin_on_each_atom": {"HSE06": 0.909, "DD-PBE0": 0.891, "r²SCAN": 0.839, "PBEsol": 0.671}, "spin_in_its_sphere_in_HSE06": {"s": 0.013, "p": 0.712}, "isotropic_a_MHz": {"HSE06": -47.9, "DD-PBE0": -44.5, "r²SCAN": -97.7, "PBEsol": -24.8}, "core's_part_of_a_in_HSE06_MHz": 112, "axial_b_MHz": {"HSE06": -131, "DD-PBE0": -129, "r²SCAN": -123, "PBEsol": -95.9}, "principal_values_in_HSE06_MHz": [-310, 84.4, 81.8], "axis_of_b_in_HSE06": "-0.55 0.65 0.52", "quadrupole_coupling_eQVzz/h_MHz": {"HSE06": -14.9, "DD-PBE0": -14.6, "r²SCAN": -13.6, "PBEsol": -9.74}, "η_in_HSE06": 0.29}, {"nucleus": "¹⁷O", "count": 1, "place_Å": "-0.13 0.52 3.22", "from_the_nearest_atom_with_the_most_spin_Å": 2.73, "neighbours": "3 Zr at 2.05 to 2.20 Å", "spin_on_each_atom": {"HSE06": 0.042, "DD-PBE0": 0.046, "r²SCAN": 0.058, "PBEsol": 0.077}, "spin_in_its_sphere_in_HSE06": {"s": 0.002, "p": 0.038}, "isotropic_a_MHz": {"HSE06": -9.84, "DD-PBE0": -9.55, "r²SCAN": -12.8, "PBEsol": -7.33}, "core's_part_of_a_in_HSE06_MHz": 6.22, "axial_b_MHz": {"HSE06": -7.52, "DD-PBE0": -8.19, "r²SCAN": -9.92, "PBEsol": -12.1}, "principal_values_in_HSE06_MHz": [-24.9, -2.49, -2.14], "axis_of_b_in_HSE06": "-0.20 -0.10 0.98", "quadrupole_coupling_eQVzz/h_MHz": {"HSE06": 1.14, "DD-PBE0": 1.13, "r²SCAN": 1.09, "PBEsol": 1.09}, "η_in_HSE06": 0.97}, {"nucleus": "⁹¹Zr", "count": 1, "place_Å": "1.10 -0.99 2.59", "from_the_nearest_atom_with_the_most_spin_Å": 2.28, "neighbours": "7 O at 2.05 to 2.28 Å", "spin_on_each_atom": {"HSE06": -0.012, "DD-PBE0": -0.012, "r²SCAN": -0.014, "PBEsol": -0.012}, "spin_in_its_sphere_in_HSE06": {"s": -0.002, "p": -0.001, "d": -0.009}, "isotropic_a_MHz": {"HSE06": 9.93, "DD-PBE0": 9.37, "r²SCAN": 9.88, "PBEsol": 8.41}, "axial_b_MHz": {"HSE06": 0.6, "DD-PBE0": 0.57, "r²SCAN": 0.62, "PBEsol": 0.44}, "principal_values_in_HSE06_MHz": [11.1, 9.61, 9.05], "axis_of_b_in_HSE06": "0.34 -0.54 0.77", "quadrupole_coupling_eQVzz/h_MHz": {"HSE06": -38.3, "DD-PBE0": -38.0, "r²SCAN": -36.8, "PBEsol": -35.3}, "η_in_HSE06": 0.51}, {"nucleus": "¹⁷O", "count": 1, "place_Å": "-0.22 2.34 -0.43", "from_the_nearest_atom_with_the_most_spin_Å": 2.73, "neighbours": "1 Ga at 1.92 Å and 2 Zr at 2.03 to 2.15 Å", "spin_on_each_atom": {"HSE06": 0.017, "DD-PBE0": 0.02, "r²SCAN": 0.029, "PBEsol": 0.051}, "spin_in_its_sphere_in_HSE06": {"s": 0.001, "p": 0.016}, "isotropic_a_MHz": {"HSE06": -3.6, "DD-PBE0": -3.64, "r²SCAN": -5.37, "PBEsol": -3.71}, "core's_part_of_a_in_HSE06_MHz": 2.56, "axial_b_MHz": {"HSE06": -3.48, "DD-PBE0": -3.91, "r²SCAN": -5.29, "PBEsol": -8.26}, "principal_values_in_HSE06_MHz": [-10.6, -0.23, -0.03], "axis_of_b_in_HSE06": "0.00 0.83 -0.56", "quadrupole_coupling_eQVzz/h_MHz": {"HSE06": -2.31, "DD-PBE0": -2.27, "r²SCAN": -2.04, "PBEsol": -1.84}, "η_in_HSE06": 0.21}, {"nucleus": "⁹¹Zr", "count": 1, "place_Å": "0.62 1.20 5.17", "from_the_nearest_atom_with_the_most_spin_Å": 4.75, "neighbours": "7 O at 2.05 to 2.29 Å", "spin_on_each_atom": {"HSE06": 0.001, "DD-PBE0": 0.001, "r²SCAN": 0.001, "PBEsol": 0.001}, "isotropic_a_MHz": {"HSE06": -0.66, "DD-PBE0": -0.64, "r²SCAN": -0.59, "PBEsol": 0.71}, "axial_b_MHz": {"HSE06": -0.59, "DD-PBE0": -0.64, "r²SCAN": -0.74, "PBEsol": -0.74}, "principal_values_in_HSE06_MHz": [-1.85, -0.1, -0.04], "axis_of_b_in_HSE06": "0.46 0.37 0.80", "quadrupole_coupling_eQVzz/h_MHz": {"HSE06": -27.8, "DD-PBE0": -27.8, "r²SCAN": -27.4, "PBEsol": -27.3}, "η_in_HSE06": 0.5}, {"nucleus": "⁹¹Zr", "count": 1, "place_Å": "-1.86 1.63 2.94", "from_the_nearest_atom_with_the_most_spin_Å": 3.68, "neighbours": "7 O at 2.05 to 2.27 Å", "spin_on_each_atom": {"HSE06": -0.001, "DD-PBE0": -0.001, "r²SCAN": -0.002, "PBEsol": -0.002}, "spin_in_its_sphere_in_HSE06": {"d": -0.001}, "isotropic_a_MHz": {"HSE06": 0.76, "DD-PBE0": 0.68, "r²SCAN": 0.71, "PBEsol": 0.88}, "axial_b_MHz": {"HSE06": -0.12, "DD-PBE0": -0.13, "r²SCAN": -0.12, "PBEsol": -0.12}, "principal_values_in_HSE06_MHz": [0.92, 0.84, 0.51], "axis_of_b_in_HSE06": "0.66 -0.38 -0.65", "quadrupole_coupling_eQVzz/h_MHz": {"HSE06": -24.6, "DD-PBE0": -24.5, "r²SCAN": -24.3, "PBEsol": -24.2}, "η_in_HSE06": 0.31}], "agreement_between_methods": {"about": "Each is against HSE06. The overlap is 1 − Σ|s − s′|/Σ(|s| + |s′|) over all atoms, and is 1 where their spins are the same. The counts and the mean are over the shells above that have a principal value of 5 MHz or more in HSE06, and the mean is of the changes' sizes, in the principal value whose axis lies nearest to that of HSE06's largest. DD-PBE0 has nearly HSE06's share of exact exchange in this host, so their agreement is little test.", "DD-PBE0": {"overlap_of_the_atoms'_spins": 0.98, "shells_with_the_same_sign_of_a": "6 of 6", "same_strongest_shell": true, "mean_change_in_the_largest_principal_value_percent": 4}, "r²SCAN": {"overlap_of_the_atoms'_spins": 0.93, "shells_with_the_same_sign_of_a": "6 of 6", "same_strongest_shell": true, "mean_change_in_the_largest_principal_value_percent": 20}, "PBEsol": {"overlap_of_the_atoms'_spins": 0.77, "shells_with_the_same_sign_of_a": "6 of 6", "same_strongest_shell": true, "mean_change_in_the_largest_principal_value_percent": 33}}, "host_crystal": {"space_group": "P2_1/c", "primitive_cell_Å": ["5.1534 0.0000 -0.0098", "0.0000 5.2249 0.0000", "-0.8617 0.0000 5.2606"], "supercell_matrix": [[-1, -2, -1], [1, -2, 1], [-2, 1, 1]], "nearest_image_Å": 12.5}, "run_times": ["a rough start in PBEsol or PBEsol+U, an HSE06 relaxation, and the couplings in HSE06 and then in the three other methods, in VASP (144 atoms): 7,747 s on 16 vCPUs (Intel Xeon)."]}